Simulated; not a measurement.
{"formula": "C15H15NO4", "space_group": "P-1", "property": "relaxed structure and formation energy", "method": {"name": "r²SCAN+rVV10", "program": "dft", "known_error": "On molecular and organic crystals with hydrogen in our tests, none with a Hubbard U, it put 14 formation energies 0.1 eV per atom below their measured enthalpies, and made volumes 5% too small, on average. Its competing phases and elements may have used any of our builds. Put on one zero, their energies agreed within 0.13 meV per atom in nine of ten, but about one magnetic run in fifty ended in another state."}, "notes": ["The hull is built from a list of measured and predicted phases of these elements, in the same method. Most of those were relaxed by a learned potential and then loosely by DFT, which in a few left the potential's cell as it was.", "The formation energy leaves out zero-point energy, which matters with so much hydrogen.", "The cohesive energy is relative to free atoms, and not to free molecules.", "An organic compound can lie far above the hull and still keep, since its bonds change only over high barriers.", "The groups are judged by their atoms' distances, and leave out bonds to metals.", "A label such as C1 counts that element's sites, in the structure's order.", "The formation energy is relative to graphite, H₂ molecules, O₂ molecules and N₂ molecules.", "Our list of phases has no other structure of this formula, so none was compared."], "caution": "Some of these results are doubtful; see the notes after them.", "structure": {"cell": {"a": 7.039, "b": 7.683, "c": 11.949, "alpha": 101.95, "beta": 89.43, "gamma": 97.59}, "sites": [["C", "2i", 0.0338, 0.3498, 0.0979], ["C", "2i", 0.0632, 0.3739, 0.2237], ["C", "2i", 0.1543, 0.5506, 0.2904], ["C", "2i", 0.1779, 0.5743, 0.4089], ["C", "2i", 0.1914, 0.1409, 0.6781], ["C", "2i", 0.2334, 0.1718, 0.7954], ["C", "2i", 0.2492, 0.2757, 0.6189], ["C", "2i", 0.2552, 0.7409, 0.4709], ["C", "2i", 0.2871, 0.8389, 0.2933], ["C", "2i", 0.3096, 0.9433, 0.1034], ["C", "2i", 0.3103, 0.8763, 0.4119], ["C", "2i", 0.3307, 0.3357, 0.8516], ["C", "2i", 0.3518, 0.9821, 0.2284], ["C", "2i", 0.3462, 0.4404, 0.6734], ["C", "2i", 0.3862, 0.4697, 0.7906], ["H", "2i", 0.0782, 0.2224, 0.0545], ["H", "2i", 0.12, 0.6579, 0.9186], ["H", "2i", 0.1132, 0.0139, 0.6354], ["H", "2i", 0.1156, 0.9361, 0.8078], ["H", "2i", 0.1337, 0.4624, 0.4494], ["H", "2i", 0.1094, 0.4604, 0.0649], ["H", "2i", 0.1544, 0.9142, 0.0894], ["H", "2i", 0.218, 0.2513, 0.5277], ["H", "2i", 0.273, 0.7655, 0.5631], ["H", "2i", 0.3669, 0.0554, 0.0653], ["H", "2i", 0.3655, 0.3588, 0.9422], ["H", "2i", 0.3703, 1.0097, 0.4551], ["H", "2i", 0.3677, 0.8216, 0.0616], ["H", "2i", 0.3941, 0.5441, 0.6264], ["H", "2i", 0.4939, 0.2866, 0.2017], ["O", "2i", 0.011, 0.252, 0.2743], ["O", "2i", 0.1834, 0.0449, 0.8577], ["O", "2i", 0.4346, 0.1269, 0.2802], ["O", "2i", 0.4806, 0.6266, 0.8492], ["N", "2i", 0.2084, 0.68, 0.2332]], "relaxed_in": "r²SCAN+rVV10", "before_relaxation": {"source": "a measured one from the Crystallography Open Database", "space_group": "P-1", "cell": {"a": 7.346, "b": 7.866, "c": 12.342, "alpha": 101.61, "beta": 90.51, "gamma": 98.72}, "sites": [["C", "2i", 0.0371, 0.3553, 0.1066], ["C", "2i", 0.0608, 0.3782, 0.2294], ["C", "2i", 0.1518, 0.5537, 0.2947], ["C", "2i", 0.1779, 0.5805, 0.4095], ["C", "2i", 0.1954, 0.1478, 0.678], ["C", "2i", 0.2358, 0.1768, 0.791], ["C", "2i", 0.2527, 0.2809, 0.6212], ["C", "2i", 0.2559, 0.7451, 0.4682], ["C", "2i", 0.2841, 0.8381, 0.2948], ["C", "2i", 0.3053, 0.9348, 0.1071], ["C", "2i", 0.3093, 0.8761, 0.4099], ["C", "2i", 0.3329, 0.3367, 0.8472], ["C", "2i", 0.346, 0.978, 0.2292], ["C", "2i", 0.3493, 0.4427, 0.6759], ["C", "2i", 0.3879, 0.4695, 0.7893], ["H", "2i", 0.0046, 0.23, 0.0734], ["H", "2i", 0.0614, 0.5821, 0.9108], ["H", "2i", 0.1295, 0.0384, 0.64], ["H", "2i", 0.1303, 0.9587, 0.8109], ["H", "2i", 0.1426, 0.4869, 0.4469], ["H", "2i", 0.1526, 0.4029, 0.0767], ["H", "2i", 0.1717, 0.9063, 0.0924], ["H", "2i", 0.2257, 0.2615, 0.5439], ["H", "2i", 0.2723, 0.7674, 0.5465], ["H", "2i", 0.3542, 0.0361, 0.0752], ["H", "2i", 0.3614, 0.3552, 0.9243], ["H", "2i", 0.3624, 0.9906, 0.4478], ["H", "2i", 0.3634, 0.8336, 0.0735], ["H", "2i", 0.3881, 0.5329, 0.6365], ["H", "2i", 0.4909, 0.3049, 0.1937], ["O", "2i", 0.0057, 0.2596, 0.2781], ["O", "2i", 0.1853, 0.0505, 0.8524], ["O", "2i", 0.4266, 0.1213, 0.2779], ["O", "2i", 0.481, 0.6251, 0.8488], ["N", "2i", 0.2051, 0.6792, 0.2372]]}}, "values": {"formation_energy_eV_per_atom": -0.249, "energy_above_hull_meV_per_atom": 198, "cohesive_energy_eV_per_atom": 5.02, "band_gap_eV": 1.96, "gap_is_direct": false, "least_direct_gap_eV": 1.99, "density_g_per_cm3": 1.45, "volume_Å3_per_atom": 8.95, "magnetic_order": "none", "covalent_groups_of_non_metals_per_formula_unit": {"C9H9NO2": 1, "C6H6O2": 1}, "dimensions_of_bonding": 0, "is_polar": false, "nearest_neighbours_Å": {"H–O": 0.99, "C–H": 1.08, "C–O": 1.23, "C–N": 1.33}, "neighbours": {"C1 and C10": "3 H at 1.08 to 1.09 Å and 1 C at 1.49 Å", "C2, C6, C13 and C15": "1 O at 1.23 to 1.35 Å and 2 C at 1.39 to 1.49 Å", "C3 and C9": "1 N at 1.33 Å and 2 C at 1.39 to 1.49 Å", "C4, C5, C7, C8, C11, C12 and C14": "1 H at 1.08 to 1.09 Å and 2 C at 1.38 to 1.40 Å (C–C–C 118 to 122°)", "H1, H2, H3, H5, H6, H7, H8, H9, H10, H11, H12, H13 and H14": "1 C at 1.08 to 1.09 Å", "H4 and H15": "1 O at 0.99 Å, facing 1 O at 1.70 to 1.71 Å (O–H···O 175 to 177°)", "O1 and O3": "1 C at 1.23 Å", "O2 and O4": "1 H at 0.99 Å and 1 C at 1.35 Å", "N": "2 C at 1.33 Å (118° apart)"}, "lowest_mixture_of_other_formulas": [{"formula": "C", "share_of_atoms": 0.4}, {"formula": "H2O", "space_group": "R-3", "share_of_atoms": 0.257, "formation_energy_eV_per_atom": -1.067, "structure_is_from": "the Materials Project"}, {"formula": "NH3·H2O", "space_group": "Pbca", "share_of_atoms": 0.2, "formation_energy_eV_per_atom": -0.675}, {"formula": "CH4", "space_group": "I-43m", "share_of_atoms": 0.143, "formation_energy_eV_per_atom": -0.258, "structure_is_from": "the Materials Project"}], "energy_above_that_mixture_meV_per_atom": 198}, "measured": ["Measured at 173 K: a = 7.346 Å, b = 7.866 Å, c = 12.342 Å, α = 101.61°, β = 90.51° and γ = 98.72° (Ton and Bolte, Acta Crystallographica E, 2012; COD 2236511). The relaxed volume is 9.2% smaller. In the measured cell, the relaxed fractional coordinates put every atom but H within 0.11 Å of its measured place, and every H within 0.67 Å. A measured place of H is often rough, above all where it was found with X-rays, which hardly see H and put it too near the atom that it is bonded to."], "notes_on_the_results": {"notes": ["DFT reaches this structure both by itself and after a learned potential has taken the relaxation's first steps. No distortion of lower symmetry was looked for, except any that an order of spins or orbitals brings, so the crystal may be unstable against one.", "Its volume ends 9% smaller than in the measured structure from which it began. The calculation leaves out thermal and zero-point expansion.", "The strongest bonds, judged by their lengths, form separate C₉H₉O₂N and C₆H₆O₂ groups, and the shortest contact between those is H–O at 1.70 Å. Between atoms other than H it is O–O at 2.69 Å.", "No moments survive from a start with parallel spins.", "The band gap is indirect, from the zone-boundary point k = (0, 0.5, −0.5) to Γ. The least direct gap lies at Γ. Here k is in the reciprocal axes of the conventional cell.", "In our tests on crystals of molecules, so narrow a gap in r²SCAN+rVV10 was typically 25 to 40% narrower than HSE06's, which may itself be too narrow."]}, "run_times": {"relaxation_and_ground_state": ["The learned potential PET-MAD, first guess at the structure, which DFT may not use (70 atoms): 37 s on 4 vCPUs (AMD EPYC).", "r²SCAN+rVV10 single point, 2 runs (70 atoms, 18 k-points, spin-polarised): 22 to 23 s each on 16 vCPUs (Intel Xeon).", "r²SCAN+rVV10 relaxation, 5 runs (70 atoms): from 6 s (18 k-points, 2 steps) to 50 s (72 k-points, 2 steps) on 16 vCPUs, summing to 2.0 min.", "r²SCAN+rVV10 single point with band energies, 2 runs (70 atoms, 18 k-points): 19 s (bands at 94 k-points) and 21 s (bands at 29 k-points) on 16 vCPUs.", "Together these used 57 vCPU-minutes."]}}